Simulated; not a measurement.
{"formula": "Ca4Si2O7F2", "space_group": "P2_1/c", "property": "point defect", "of": {"defect": "P on Si's site", "site": ["Si", "4e", 0.3477, 0.6918, 0.8778]}, "method": {"name": "HSE06 supercell at one k-point, with the atoms held where r²SCAN left them after a search in PBEsol, and corrected for its size", "program": "VASP 6.6.1, with our DFT code for the band gap and the permittivities, and pydefect 0.10.1 for the correction"}, "notes": ["Only the nearest neighbours are listed, so longer bonds may be left out.", "The remaining notes are on the crystal's structure and ground state.", "The gap in r²SCAN is typically 20 to 30% too narrow, by our tests."], "caution": "Some of these results are doubtful; see the notes after them.", "values": {"host_band_gap_eV": 6.45, "stable_charges": [1, -1], "transition_levels": [{"charges": "+1/-1", "above_valence_band_eV": 5.1, "below_conduction_band_eV": 1.35}]}, "structure": {"cell": {"a": 7.524, "b": 10.527, "c": 10.88, "beta": 109.5}, "sites": [["Ca", "4e", 0.0296, 0.0847, 0.3159], ["Ca", "4e", 0.1639, 0.6326, 0.586], ["Ca", "4e", 0.3298, 0.1351, 0.9239], ["Ca", "4e", 0.4703, 0.5964, 0.2007], ["Si", "4e", 0.227, 0.194, 0.6326], ["Si", "4e", 0.3477, 0.6918, 0.8778], ["O", "4e", 0.0887, 0.2358, 0.4904], ["O", "4e", 0.2184, 0.0467, 0.67], ["O", "4e", 0.2291, 0.2187, 0.2559], ["O", "4e", 0.2209, 0.7195, 0.2599], ["O", "4e", 0.3024, 0.5447, 0.8374], ["O", "4e", 0.3612, 0.7324, 0.0242], ["O", "4e", 0.4363, 0.2292, 0.6209], ["F", "4e", 0.0748, -0.0005, 0.8968], ["F", "4e", 0.4274, 0.505, 0.6003]], "relaxed_in": "r²SCAN", "starting_structure": "a measured one from the Crystallography Open Database"}, "ground_state": {"method": "r²SCAN", "program": "our DFT code", "energy_above_hull_meV_per_atom": 0, "magnetic_order": "none"}, "notes_on_the_results": {"notes": ["Charges from +1 to −1 were calculated, in a supercell of 120 atoms whose images lie 11.0 Å apart. There, at one mean-value k-point, away from Γ, VASP relaxed 13 defect structures with PBEsol, and then, with r²SCAN, the best at each charge that the defect held. A relaxation stops, often at its first step in the second functional, once it is predicted to gain under 4 meV more in the first or 8 meV in the second, and that gain is counted. One that runs out of steps may have up to 50 meV left. The size correction (after Kumagai and Oba) uses a static permittivity of 7.8 to 9.0 by axis. Of two sites it is on the one that is lowest at a charge of +1, by 0.04 eV in PBEsol. Its other charges were started only there, and on another site its levels may differ.", "VASP then ran HSE06 on four of the defect's structures and on the perfect cell, with the atoms held. Those are the states that were stable in r²SCAN or might become so, and the hybrid hasn't tested any other charge. The valence-band top is the perfect cell's highest level, moved by r²SCAN's step from its k-point to the true top, and the gap of 6.5 eV is HSE06's by our DFT code.", "As the Fermi level rises through the gap, the defect's charge goes from +1 to −1. (+1/−1) lies 5.10 eV above the valence-band top and 1.35 eV below the conduction-band bottom. It takes more than one electron at once (negative U), and there the charge 0 lies 1.21 eV higher.", "Counting from the valence-band top, the study from r²SCAN's energies, in the same gap, has (+1/−1) at 4.99 eV.", "At a charge of +1, it has 4 O at 1.52 to 1.58 Å, where Si had 4 O at 1.61 to 1.67 Å. At a charge of −1, it has 3 O at 1.60 Å, where Si had 4 O at 1.61 to 1.67 Å (of which 1 O is now 2.92 Å away), and lies 1.0 Å off the site.", "HSE06 often makes so wide a gap too narrow, by a few tenths of an eV or, in the widest, by over 2 eV, so levels may lie further from one edge or both than is given, and one just inside the true gap may be missed."], "on_the_method": {"known_error": "Twenty donors' levels were 0.13 eV from measured ones on average, but the eight deeper than 0.1 eV were 0.3 off and the worst 1.2."}}, "run_times": {"this_property": ["Our DFT code, r²SCAN single point (60 atoms, 20 k-points): 13 s on 16 vCPUs (AMD EPYC).", "Our DFT code, HSE06 single point with band energies (60 atoms, 6 k-points, bands at 1 k-point): 3.2 min on 32 vCPUs (AMD EPYC).", "Our DFT code, r²SCAN single point with band energies (60 atoms, 24 k-points, bands at 4 k-points): 23 s on 16 vCPUs (AMD EPYC).", "Our DFT code, r²SCAN DFPT Γ-point phonons, permittivity and Born charges with their ground state (60 atoms, 20 k-points, further k-points of its own for the field's response): 6.3 min on 16 vCPUs (AMD EPYC).", "pydefect, finite-size charge corrections, 19 runs: 2 to 3 s each on 4 vCPUs, summing to 48 s.", "Its runs, timed or not, include those on the perfect crystal, and the semilocal search for the defect's structures."]}}